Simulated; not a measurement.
{"formula": "Ag8In2Ga3", "space_group": "P2/m", "property": "orbital make-up of the electronic states", "method": {"name": "r²SCAN, with Löwdin's projections of the states", "program": "our DFT code", "known_error": "In our tests on 61 crystals, our DFT code and VASP agreed within 0.05 eV on a centre and 1 point on a share nine times in ten, but another choice of orbitals often changes a share by 10 to 60% of itself, and typically moves a centre by 0.1 eV, or by 0.3 for an early metal's d and 0.7 for a metal's p."}, "notes": ["Our DFT code projects the states on free atoms' orbitals, made orthogonal by Löwdin's method, and our own script averages over energy, so counts and shares are approximate.", "A shell's centre is the mean energy of the middle 80% of its filled states, over all its element's atoms, and its marks are the means around their 10% and 90% points. Its count includes its share of the bonds, so a formally empty shell has one too.", "Energies are from the Fermi level, and states are counted down to −12 eV, or −17 for In 5s, In 5p, Ga 4s and Ga 4p. A shell may have gaps between its marks, so its centre is a mean and needn't be a level. Weight in a distant band can pull a mark far out, and the centre too.", "Densities of states are of both spins, and are converged to about 5%, except beside narrow peaks and in dips. Those at the Fermi level are averaged over about 0.1 eV, so beside a steep edge they take in its tail.", "The rest of the states lies in shells that aren't named, such as most elements' outer s, or in no orbital, as between the atoms. Most metals' empty p shells aren't projected on, so their neighbours' counts and shares take in part of that weight.", "These states are calculated without spin–orbit coupling, which would split In 5p."], "values": {"filled_shells": {"Ag 4d": {"electrons_per_atom": 9.8, "centre_eV": -5.14, "lower_mark_eV": -6.2, "upper_mark_eV": -3.9}, "In 5s": {"electrons_per_atom": 1.3, "centre_eV": -5.93, "lower_mark_eV": -8.8, "upper_mark_eV": -1.5}, "In 5p": {"electrons_per_atom": 2.4, "centre_eV": -3.36, "lower_mark_eV": -7.1, "upper_mark_eV": -0.5}, "Ga 4s": {"electrons_per_atom": 1.3, "centre_eV": -6.13, "lower_mark_eV": -9.6, "upper_mark_eV": -1.3}, "Ga 4p": {"electrons_per_atom": 2.3, "centre_eV": -3.68, "lower_mark_eV": -7.8, "upper_mark_eV": -0.6}}, "states_at_the_fermi_level_per_eV_per_atom": 0.29, "mean_states_per_eV_per_atom_in_ranges_from_the_fermi_level": {"−1.5 to 0 eV": 0.31, "−0.3 to 0 eV": 0.3, "0 to 0.3 eV": 0.27, "0 to 1.5 eV": 0.29}, "shares_at_the_fermi_level_percent": {"In 5p": 27, "Ga 4p": 27, "Ag 4d": 11, "Ga 4s": 8, "In 5s": 4, "the rest": 24}, "states_at_the_fermi_level_per_eV_per_atom_of_its_element": {"Ag 4d": 0.051, "In 5s": 0.07, "In 5p": 0.51, "Ga 4s": 0.096, "Ga 4p": 0.33}}, "structure": {"cell": {"a": 9.471, "b": 3.042, "c": 9.512, "beta": 118.97}, "sites": [["Ag", "2m", 0.2138, 0, 0.3129], ["Ag", "2m", 0.3444, 0, 0.8639], ["Ag", "2n", 0.1711, 0.5, 0.5548], ["Ag", "2n", 0.2898, 0.5, 0.0891], ["In", "2m", 0.4661, 0, 0.6432], ["Ga", "1a", 0, 0, 0], ["Ga", "2n", 0.0588, 0.5, 0.766]], "relaxed_in": "r²SCAN", "starting_structure": "a calculated one from the Alexandria database"}, "ground_state": {"method": "r²SCAN", "program": "our DFT code", "energy_above_hull_meV_per_atom": 68, "magnetic_order": "none"}, "notes_on_the_results": {"notes": ["Within 1.5 eV of the Fermi level the density of states, per eV and atom and averaged over about 0.1 eV, is highest (0.35) at the lower end of that range. Within 1.5 eV of the Fermi level it is lowest (0.27) at +0.15 eV."]}, "run_times": {"this_property": ["Our DFT code, r²SCAN single point with density of states (13 atoms, 300 k-points, 1,408-point k-mesh for the density of states): 2.0 min on 16 vCPUs (Intel Xeon)."]}}